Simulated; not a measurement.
{"formula": "Mo2CrSi", "space_group": "P4_2/mmc", "property": "magnetic ordering temperature, exchange couplings and magnons", "method": {"name": "r²SCAN linear response, with a classical Monte Carlo", "program": "The DFT code and UppASD 6.0.2"}, "notes": ["The spins are turned slightly, with all the electrons free to relax, and the energy is mapped on E = −Σ J e·e over pairs of unit vectors, so a positive J favours parallel spins.", "The Curie–Weiss temperature is much rougher than an ordering temperature, and can have the wrong sign where couplings compete.", "A coupling's neighbours are the number of such pairs that an atom of its first site has, on average.", "The remaining notes are on the crystal's structure and ground state.", "r²SCAN puts the magnetic metals Cr, Fe and Co too low in energy beside many of their compounds, so one that has been made can seem unstable, most of all where that element is among its competing phases.", "r²SCAN can give a metal moments that are too large, or that the real one lacks, and can choose the wrong order."], "caution": "Some of these results are doubtful; see the notes after them.", "values": {"neel_temperature_K": 546, "mean_field_temperature_K": 1750, "curie_weiss_temperature_K": -1500, "model_keeps_the_order": true, "magnon_bandwidth_meV": 549, "fastest_magnon_speed_km_per_s": 190, "mean_spins_with_what_they_induce_μB": {"Cr": 1.74}, "chief_couplings": [{"pair": "Cr–Cr", "distance_Å": 2.36, "neighbours": 2, "spins": "opposed", "J_meV": -207.3}, {"pair": "Cr–Cr", "distance_Å": 4.73, "neighbours": 2, "spins": "parallel", "J_meV": 5.7}, {"pair": "Cr–Cr", "distance_Å": 5.4, "neighbours": 4, "spins": "opposed", "J_meV": -5.9}, {"pair": "Cr–Cr", "distance_Å": 5.4, "neighbours": 4, "spins": "opposed", "J_meV": 4.1}, {"pair": "Cr–Cr", "distance_Å": 6.87, "neighbours": 4, "spins": "parallel", "J_meV": 3.9}]}, "structure": {"cell": {"a": 4.858, "c": 4.728}, "sites": [["Mo", "4j", 0.253, 0, 0], ["Cr", "2f", 0.5, 0.5, 0.25], ["Si", "2c", 0, 0.5, 0]], "relaxed_in": "r²SCAN", "starting_structure": "a calculated one from the Open Quantum Materials Database"}, "ground_state": {"method": "r²SCAN", "program": "dft", "energy_above_hull_meV_per_atom": 63, "magnetic_order": "antiferromagnetic"}, "notes_on_the_results": {"notes": ["The state that began with all its spins parallel has lost its moments, and lies 177 meV per spin above this order in r²SCAN, which is far less than parallel spins do in the model. So its spins don't follow the model, and none of these values can be relied on.", "In this calculation it is a metal.", "All of one atom's couplings add up to: Cr +452 meV. In such a sum each counts as positive where it favours this order. The model fades them out between 12 and 24 Å, and each sum is of the faded ones, though the chief couplings are given whole. In the model, parallel spins lie 419 meV per spin above this order, with the structure held.", "In the model this order is stable against every small turn, so no spiral, canting or other order lies lower.", "The magnons are from linear spin-wave theory without anisotropy. The long waves' speed in the slowest direction couldn't be settled. The higher magnons would be broadened by the electrons' spin flips.", "The response is on a k-mesh of 864 points, with a smearing of 0.1 eV.", "A metal's distant couplings converge slowly. In our test on 142 metals of up to 16 atoms, by the force theorem, a k-mesh 1.5 times as fine, with the couplings faded out by 36 Å, changed the mean-field temperature by a median 1%. It changed those stiffnesses and magnon speeds that we would give as values by a median 3%, and one in ten by over 14%, and it reversed the order's stability against small turns in 9 of the metals."]}, "run_times": {"this_property": ["r²SCAN single point (8 atoms, 128 k-points, spin-polarised, light settings): 11 s on 4 vCPUs (Intel Xeon).", "r²SCAN single point with exchange couplings (8 atoms, 864 k-points, spin-polarised): 8.2 min on 8 vCPUs (Intel Xeon).", "UppASD, classical Heisenberg Monte Carlo temperature scan with the model's ground state and spin waves (2 spins and 1,008 couplings per cell, supercells of some thousands of spins): 6.9 min on 2 vCPUs (Intel Xeon).", "Together these used 80 vCPU-minutes."]}}